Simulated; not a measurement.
{"title": "A matched pair for the selective deposition of HfO₂: Hf(MeCp)₂Me(OMe), with no inhibitor, on Cl-terminated Si and on SiO₂", "precursor": "Hf(MeCp)₂Me(OMe) [methoxo(methyl)bis(methylcyclopentadienyl)hafnium]", "series": ["Selective deposition: Hf(MeCp)₂Me(OMe) [methoxo(methyl)bis(methylcyclopentadienyl)hafnium], with no inhibitor, on two surfaces. The first is each member in turn, and the second is amorphous SiO₂ with 4.1 OH per nm²", "Selective deposition: each precursor, with no inhibitor, on two surfaces. The first is Si(100)-(2×1), with one Cl on each dimer atom, and the second is amorphous SiO₂ with 4.1 OH per nm²"], "method": "Plane-wave PAW DFT, on periodic slabs. Learned potentials quenched any glass and proposed the poses and paths, and r²SCAN+rVV10 refined the lowest, so it gives the structures, bond lengths and charges. The other functionals' energies are single points on those structures, with hybrids only where the slab has a gap. A lower pose or path may exist, and only a few sorts of first reaction were searched.", "known_errors": "Such calculations failed our test of whether they predict a measured selectivity. A kinetic rule, which we fixed beforehand, turned their energies into a call of growth on one surface, on the other, or with no selectivity. It was right for 22 of 50 published cases (44%), where always saying “no selectivity” is right for 25. Of the 25 selective cases it got 6 and had 3 backwards, and it called 9 of the other 25 selective. Where all the functionals agreed it was right for 19 of 38. On 24 further cases it got 11, as does that same guess. This tests the slabs, the energies and that rule together, and says nothing of any one energy's accuracy. The simpler comparisons of rates that are given here weren't tested themselves, and neither they nor the methods' agreement should be read as a forecast of whether or where a film grows. Each surface is one small, ideal patch, which is taken to stay as it is. A rate is that of the most reactive site that was found, however scarce, so a face with few such sites can seem as reactive as one with many. Steps, grain boundaries, dirt, later reactions, the precursor's decomposition in the gas and the growth of nuclei are left out, so a ratio of first steps' rates isn't a film's selectivity. This method's transition states missed our check against measurements: r²SCAN+rVV10 put 18 of 19, mostly of small molecules on silicon and metals, lower against the gas than experiments do, and was off by 0.38 eV on average (76% of their mean size, or 3.7 decades in a rate at 250 °C), and rev-vdW-DF2 by 0.30 eV (59%). A second check judged r²SCAN+rVV10's mean errors by pass marks that we fixed beforehand. Its measurements are mostly of small molecules, and its desorptions mostly of weakly bound ones, near 200 K. The 55 free-energy barriers to desorption from metals were 22% off, mostly too high, which passes, but is no better than guessing one value for all (rev-vdW-DF2 was 30% off, mostly too low, and misses). Without Au and Ag r²SCAN+rVV10's error is 32%, which would miss. The 31 on bare oxides and graphite were 18% off, which passes (rev-vdW-DF2 was 29% off, and misses). The 20 prefactors of desorption were 1.5 decades off, mostly too high, which only just passes, but is no better than guessing one value for all. The 16 free-energy barriers to a first reaction on metals were 26% off, mostly too low, which misses (rev-vdW-DF2 was 26% off, mostly too low, and misses). The 14 free-energy barriers to a layer's decomposition on metals were 51% off, mostly too high, which misses, and is no better than guessing one value for all (rev-vdW-DF2 was 50% off, and misses). The worst was four times too high, in a perfect layer that left its fragments no free site, and 3 more layers gave no value. The 10 chances that a precursor reacts at a collision were 4.2 decades off, too high in 8, which misses, and is no better than guessing one value for all (rev-vdW-DF2 was 4.0 decades off, too high in 8, and misses). About half of those references are our estimates from the dose that saturates a face, whereas the calculation is for its best site. The 12 chances that H₂ or CH₄ reacts at a collision with a metal were 1.6 decades off, too high in 12, which passes (rev-vdW-DF2 was 1.0 decades off, too high in 10, and passes). The 43 full layers' densities were 27% off, which misses. On metals the outcome was right for 42 of 43 molecules that react on heating, and 18 of 27 that leave whole, which misses. Another 5 of its slowest cases hadn't ended. No rate was checked for a precursor of Mo, Ru or Hf, on a native oxide, or for any precursor on a layer. The SiO₂ slab isn't in its lowest form. The values here count from the slab as it was prepared, unless they say otherwise.", "definitions": "Energies are electronic ones, in eV, with no zero-point term. A binding energy, a top and a reaction energy count from the surface and the molecule apart, and are negative where they lie lower. A reaction's top is its highest saddle, or what stands in for one, and its products may lie higher still. Its barrier is that top above the whole molecule's bound state, as it's given. No barrier was searched between that state and the gas or a path's start, so the desorption barrier is taken as the binding's size. A reaction's values are those of the site where its path was followed, and its product may lie lower at another. A table of the fastest reaction's rates takes each method's own fastest at each temperature. A star marks what is bound to the surface, and ·H a molecule or ligand that has taken up a hydrogen.", "rates": {"about": "Rates are by transition-state theory, from each named method's energies on r²SCAN+rVV10's structures, with a value for each temperature. The spread is the range of the methods' logarithms. rev-vdW-DF2 and optB88-vdW are close kin, so their agreement shows little. Gases are ideal, with their translation, rigid rotation, symmetry number and spin. Calculated vibrations are r²SCAN+rVV10's harmonic ones, of the whole molecule and of the surface's light atoms that it engages. A small imaginary one counts as real, and any under 50 cm⁻¹ is raised to that. Estimated vibrations come from a rule of ours, which turns a gas's rigid motions into soft vibrations and is fitted to calculated ones, so their prefactors are only typical ones. On 919 calculated states, most of them outside that fit, it misses the free energy's thermal part by 12% on average (about 13-fold in a rate at 280 °C), and by far more with bulky ligands, so it's shifted to match a like calculated state where there is one. Every site is taken to cover 0.2 nm², to match the calculated one, to ignore its neighbours and to trap each molecule that strikes it while it's empty. Desorption follows from that by detailed balance. “At once” marks a constant over kT/h, about 10¹³ s⁻¹, where this theory fails and no spread is given. A reaction's rate is how fast an unreacted site is converted for good, if that were its only reaction. A product can fall back until its by-product leaves, or until a further step uses it up, which is assumed to take a second. Only the time that a site spends unreacted is counted, so a rate can exceed that step's. The rate includes the wait for a molecule, so it can't exceed the collisions, and methods that all reach that limit may still differ on the barrier. Tunnelling, other conformers and a weakly bound molecule's free gliding are left out, so the spread isn't the whole error. These are single steps on an ideal face, and not rates of growth.", "celsius": [150, 250, 350], "pressures_Pa": {"precursor": 10}}, "surfaces": {"Cl-terminated Si": {"is": "Si(100)-(2×1), with one Cl on each dimer atom", "slab's_band_edges_from_the_vacuum_eV": {"r²SCAN+rVV10": {"highest_filled": -6.22, "lowest_empty": -4.71}, "HSE06-D3(BJ)": {"highest_filled": -6.55, "lowest_empty": -4.6}}}, "SiO₂": {"is": "amorphous SiO₂ with 4.1 OH per nm²", "note": "This is one patch of 1.5 nm² of one glass, whose sites differ from each other and from other patches'. It has strained small rings, and hollows about 5 Å deep.", "its_form_here": "These are the values of another form of the surface, 0.02 eV below the prepared one in r²SCAN+rVV10, to which it relaxed once a molecule was taken off.", "slab's_band_edges_from_the_vacuum_eV": {"r²SCAN+rVV10": {"highest_filled": -7.93, "lowest_empty": -1.73}, "HSE06-D3(BJ)": {"highest_filled": -8.87, "lowest_empty": -1.54}}}}, "precursor_on_the_clean_surfaces": {"Cl-terminated Si": {"cell": "1.18 nm², 80 atoms before the gas, 2×2 k-points and 540 eV", "whole_molecule": {"held_by": "no bond or hydrogen bond, going by distances", "shortest_distances_Å": {"its H to the face's Cl": 2.78}, "binding_energy_eV": {"r²SCAN+rVV10": -0.63, "rev-vdW-DF2": -0.57, "optB88-vdW": -0.84, "HSE06-D3(BJ)": -0.69, "spread": "0.27 eV (43%)"}, "vibrations": "calculated", "desorption": {"log10_rate_constant_per_second": {"r²SCAN+rVV10": [12.3, "at once", "at once"], "rev-vdW-DF2": ["at once", "at once", "at once"], "optB88-vdW": [9.8, 11.4, 12.6], "HSE06-D3(BJ)": [11.5, 12.8, "at once"]}}}, "fastest_reaction_by_r²SCAN+rVV10_at_250_C": {"equation": "Cl* + Hf(MeCp)₂Me(OMe) → Me* + Hf(MeCp)₂Cl(OMe)", "doubts": ["Some of these results are doubtful; see the notes after them."], "sort": "a swap of its Me for the face's Cl", "lengths_at_its_top_Å": {"Cl–Si, parting": 2.18, "Hf–Cl, forming": 4.6, "C–Si, forming": 2.48}, "barrier_eV": {"r²SCAN+rVV10": 0.69, "rev-vdW-DF2": 0.63, "optB88-vdW": 0.64, "HSE06-D3(BJ)": 0.69, "spread": "0.06 eV (9%)"}, "top_eV": {"r²SCAN+rVV10": 0.06, "rev-vdW-DF2": 0.07, "optB88-vdW": -0.2, "HSE06-D3(BJ)": 0.0, "spread": "0.27 eV"}, "reaction_energy_with_the_by_product_in_the_gas_eV": {"r²SCAN+rVV10": -1.29, "rev-vdW-DF2": -1.25, "optB88-vdW": -1.25, "HSE06-D3(BJ)": -1.3, "spread": "0.05 eV (4%)"}, "desorption_barrier_of_the_by_product_eV": {"r²SCAN+rVV10": 0.53, "rev-vdW-DF2": 0.47, "optB88-vdW": 0.71, "HSE06-D3(BJ)": 0.6, "spread": "0.24 eV (45%)"}, "vibrations": "calculated", "log10_prefactor_per_second_at_250_C": 11.8, "notes_on_the_results": {"doubts": ["Another proposed path, which might be lower, came to nothing in DFT.", "One of its bonds parts where no saddle was located, so its saddle is that of another stage."]}}, "log10_rate_of_the_fastest_reaction_per_site_per_second": {"r²SCAN+rVV10": [-4.8, -4.4, -4.2], "rev-vdW-DF2": [-4.8, -4.5, -4.2], "optB88-vdW": [-1.7, -1.9, -2.0], "HSE06-D3(BJ)": [-4.0, -3.8, -3.6], "spread": [3.1, 2.6, 2.2]}, "other_reactions": [{"equation": "Hf(MeCp)₂Me(OMe) → HfC₁₃H₁₇O(Cl)* + CH₃*, with what it took from the face in brackets", "doubts": ["Some of these results are doubtful; see the notes after them."], "r²SCAN+rVV10": {"top_eV": 1.14, "reaction_energy_eV": -1.82}, "notes_on_the_results": {"doubts": ["Its product is a neutral HfC₁₃H₁₇OCl with no bond to the face, which could desorb. That wasn't calculated, so its rate isn't that of anything's staying, and leaves out any escape before that product falls back."]}}]}, "SiO₂": {"cell": "1.45 nm², 101 atoms before the gas, 1×1 k-points and 540 eV", "whole_molecule": {"held_by": "1 hydrogen bond between its O and the face's H", "shortest_distances_Å": {"its O to the face's H": 1.56}, "its_most_stretched_bond": "Hf–O, by 4%", "bader_charge_of_the_bound_molecule_e": 0.09, "binding_energy_eV": {"r²SCAN+rVV10": -1.55, "rev-vdW-DF2": -1.45, "optB88-vdW": -1.84, "HSE06-D3(BJ)": -1.7, "ωB97M-V": -1.61, "spread": "0.39 eV (25%)"}, "vibrations": "calculated", "desorption": {"log10_prefactor_per_second_at_250_C": 20.0, "log10_rate_constant_per_second": {"r²SCAN+rVV10": [2.6, 6.0, 8.2], "rev-vdW-DF2": [3.8, 6.9, 9.0], "optB88-vdW": [-0.9, 3.1, 5.8], "HSE06-D3(BJ)": [0.8, 4.5, 6.9], "ωB97M-V": [1.9, 5.4, 7.7], "spread": [4.7, 3.8, 3.2]}}}, "fastest_reaction_by_r²SCAN+rVV10_at_250_C": {"equation": "O–H* + Hf(MeCp)₂Me(OMe) → O–Hf(MeCp)₂(OMe)* + CH₄", "doubts": ["Some of these results are doubtful; see the notes after them."], "sort": "exchange of its Me with the face's O–H", "lengths_at_its_top_Å": {"O–H, parting": 1.29, "Hf–C, parting": 2.41, "H–C, forming": 1.38, "Hf–O, forming": 3.57}, "barrier_eV": {"r²SCAN+rVV10": 0.81, "rev-vdW-DF2": 0.73, "optB88-vdW": 0.78, "HSE06-D3(BJ)": 0.91, "ωB97M-V": 1.0, "spread": "0.27 eV (33%)"}, "top_eV": {"r²SCAN+rVV10": -0.73, "rev-vdW-DF2": -0.72, "optB88-vdW": -1.06, "HSE06-D3(BJ)": -0.8, "ωB97M-V": -0.61, "spread": "0.45 eV (62%)"}, "reaction_energy_with_the_by_product_in_the_gas_eV": {"r²SCAN+rVV10": -2.88, "rev-vdW-DF2": -2.74, "optB88-vdW": -3.15, "HSE06-D3(BJ)": -2.94, "ωB97M-V": -2.95, "spread": "0.41 eV (14%)"}, "desorption_barrier_of_the_by_product_eV": "The products lie under 0.1 eV higher apart than where the path ended, which may be a strained state.", "vibrations": "calculated and estimated", "log10_prefactor_per_second_at_250_C": 12.4, "notes_on_the_results": {"doubts": ["Another proposed path, which might be lower, came to nothing in DFT."]}}, "log10_rate_of_the_fastest_reaction_per_site_per_second": {"r²SCAN+rVV10": [3.4, 3.3, 2.2], "rev-vdW-DF2": [3.9, 3.1, 2.1], "optB88-vdW": [3.7, 4.1, 4.0], "HSE06-D3(BJ)": [2.4, 3.6, 2.7], "ωB97M-V": [2.5, 2.9, 1.7], "spread": [1.5, 1.2, 2.3]}, "other_reactions": [{"equation": "O–H* + Hf(MeCp)₂Me(OMe) → O–Hf(MeCp)₂Me* + MeOH", "r²SCAN+rVV10": {"top_eV": -0.81, "reaction_energy_with_the_by_product_in_the_gas_eV": -1.07}}]}}, "comparison": {"about": "These are calculated steps on ideal slabs, and no forecast of whether or where a film grows, even where the methods agree. A rule that we built on such steps called 22 of 50 published cases of selective deposition rightly (44%), where always saying “no selectivity” gets 25. What follows comes from the same states as the rates above. The precursor's uptake is how often an empty site gains it for at least a second. Where the bound molecule stays that long, every collision is assumed to count, less any that a calculated saddle before that state turns back. Otherwise it's the collisions times the chance of its likeliest reaction that leaves its central atom there. It has a range where a product can fall back or carry that atom off, or where the whole molecule, if it ignored its neighbours, would fill most sites but leaves within a second, as the further step that uses that state up takes a second or no time. Where r²SCAN+rVV10 has a by-product leave within that second, its calculated exit is the further step, and gives no range.", "at_250_C": "By r²SCAN+rVV10, on Cl-terminated Si the precursor soon desorbs, and has no reaction, as far as our few DFT runs show, that leaves its central atom there. On SiO₂ the precursor is taken up by reacting (O–H* + Hf(MeCp)₂Me(OMe) → O–Hf(MeCp)₂(OMe)* + CH₄), at about 10^3 s⁻¹."}}